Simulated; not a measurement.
{"formula": "BiRhSbO6", "space_group": "P-31c", "property": "magnetic moments under pressure", "method": {"name": "r²SCAN, from cells of slightly less and more volume with the shape and atoms relaxed, at 0 K", "program": "dft", "known_error": "In our tests of r²SCAN on three strongly magnetic metals, the net moment's fall with pressure was within 12% of the measured one in two of them, but three times too small in YFe₂, and in 29 crystals whose d ln m/d ln V was 1 or more, another meta-GGA found no magnetic order in half, and typically differed by a factor of two in the rest."}, "notes": ["The values leave out spin–orbit coupling.", "The remaining notes are on the crystal's structure and ground state.", "Without a U, r²SCAN can turn an insulating oxide or halide with moments into a metal.", "The magnetic orders were compared without spin–orbit coupling, which is strong on Rh, and can change which is lowest.", "r²SCAN can give a metal moments that are too large, or that the real one lacks, and can choose the wrong order."], "caution": "Some of these results are doubtful; see the notes after them.", "structure": {"cell": {"a": 5.246, "c": 9.858}, "sites": [["Bi", "2b", 0, 0, 0], ["Rh", "2c", "1/3", "2/3", 0.25], ["Sb", "2d", "2/3", "1/3", 0.25], ["O", "12i", 0.0007, 0.366, 0.1395]], "relaxed_in": "r²SCAN", "starting_structure": "a calculated one from the Alexandria database"}, "values": {"log_moment_slope_with_log_volume": null, "hydrostatic_bulk_modulus_GPa": 118}, "ground_state": {"method": "r²SCAN", "program": "dft", "energy_above_hull_meV_per_atom": 70, "magnetic_order": "ferromagnetic"}, "notes_on_the_results": {"notes": ["With 2% less and more volume (steps of 0.02 in ln V), and the shape and atoms relaxed, in the same magnetic order, the pressure changes by +2.21 and −2.50 GPa, which is a bulk modulus of 118 GPa. Each 1% of volume changes a by 0.17% and c by 0.66%.", "The integral of the spin density's size, which is 0.11 μB per atom, changes by −25.69% when squeezed and by +5.04% when stretched. Those make no single slope, as where the spin state changes. The squeezed side alone gives a d ln m/d ln V of 12.84 and the stretched side 2.52, and neither counts as a result."]}, "run_times": {"this_property": ["r²SCAN relaxation in a fixed cell, 6 runs (18 atoms, 500 k-points, spin-polarised): from 22 s (2 steps) to 44 s (4 steps) on 16 vCPUs (AMD EPYC), summing to 3.2 min."]}}